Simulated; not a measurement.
{"formula": "Sr2LaWO6", "space_group": "P-1", "property": "altermagnetism and spin splitting", "method": {"name": "r²SCAN+U (U = 3 eV on W)", "program": "dft", "known_error": "Its classing of a given order agreed with a second analysis for all 137 antiferromagnets in our tests, so it is as sure as the calculated order and structure."}, "notes": ["The values leave out spin–orbit coupling.", "The remaining notes are on the crystal's structure and ground state.", "The gap in r²SCAN+U may be too narrow, but a U on Mo or W can also open a gap in a crystal that is really a metal.", "The magnetic orders were compared without spin–orbit coupling, which is strong on W, and can change which is lowest.", "r²SCAN+U can choose the wrong magnetic order, or give one to a crystal that really has none."], "caution": "The crystal's structure or ground state is in some doubt; see the notes after the results.", "structure": {"cell": {"a": 5.881, "b": 6.056, "c": 8.432, "alpha": 90.45, "beta": 90.82, "gamma": 89.92}, "sites": [["Sr", "2i", 0.011, 0.5451, 0.7623], ["Sr", "2i", 0.4854, 0.055, 0.7606], ["La", "1a", 0, 0, 0], ["La", "1h", 0.5, 0.5, 0.5], ["W", "1b", 0, 0, 0.5], ["W", "1e", 0.5, 0.5, 0], ["O", "2i", 0.1, 0.0364, 0.2844], ["O", "2i", 0.169, 0.264, 0.5606], ["O", "2i", 0.2141, 0.3154, 0.9589], ["O", "2i", 0.265, 0.8239, 0.5506], ["O", "2i", 0.3231, 0.7795, 0.9481], ["O", "2i", 0.4016, 0.5396, 0.2362]], "relaxed_in": "r²SCAN+U (U = 3 eV on W)", "starting_structure": "a calculated one from the Alexandria database"}, "values": {"is_altermagnet": false, "largest_spin_moment_within_a_sphere_μB": 0.91}, "ground_state": {"method": "r²SCAN+U", "program": "dft", "energy_above_hull_meV_per_atom": 84, "magnetic_order": "antiferromagnetic"}, "notes_on_the_results": {"notes": ["In the calculated order, spins are opposed in all of the W2–W2 pairs at 5.88 Å and in none at 6.06 Å. An element's sites are numbered as they come in the structure. The real crystal's pattern can be another.", "It isn't an altermagnet, since a translation takes one spin's atoms to the other's, which makes the two spins' bands the same at every k-point. None of the orders that were searched is one.", "The remaining notes are on the crystal's structure and ground state.", "The lowest calculated mixture of competing phases rests on the fitted energy of W, with which that metal's compounds are usually off by 0.1 eV for each of its atoms, and seldom by over 0.3. Alloys and other metal-rich compounds of W are left out in r²SCAN+U, and one of them might lower the mixture.", "The ground state's band edges weren't searched for again with spin–orbit coupling, so its gap with that may be too wide."]}}